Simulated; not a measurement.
{"formula": "Ba2MgNpS5", "space_group": "Cmc2_1", "property": "band gap", "method": {"name": "HSE06, without phonons or spin–orbit coupling", "program": "dft", "known_error": "We have no test on such magnets, and in our tests on four magnetic dioxides of actinides HSE06 missed the measured gap by 0.3 eV on average."}, "notes": ["Whether the gap is direct is judged in the zone of the magnetic cell, which is twice as large as the crystal's primitive cell and folds its bands.", "Spin–orbit coupling, which is left out, splits a partly filled f shell, and may change this gap markedly.", "The remaining notes are on the crystal's structure and ground state.", "A partly filled 5f shell has several states in r²SCAN, and a calculation can end in one that is up to 0.1 eV per atom above the lowest, with another gap and another ranking of the magnetic orders.", "The ground state's moments on neptunium are the spins alone, without the orbital moments that spin–orbit coupling brings. The real moments on neptunium, and their order, may be quite different, or they may vanish.", "r²SCAN puts the filled 5f levels of neptunium too high and the empty ones too low, so the real gap may be much wider than r²SCAN's.", "r²SCAN+rVV10 can choose the wrong magnetic order, or give one to a crystal that really has none."], "caution": "The crystal's structure or ground state is in some doubt; see the notes after the results.", "structure": {"cell": {"a": 4.181, "b": 17.652, "c": 12.855}, "sites": [["Ba", "4a", 0, 0.1063, 0], ["Ba", "4a", 0, 0.1284, 0.3753], ["Mg", "4a", 0, 0.4531, 0.2382], ["Np", "4a", 0, 0.2087, 0.6696], ["S", "4a", 0, 0.0568, 0.6406], ["S", "4a", 0, 0.2853, 0.0325], ["S", "4a", 0, 0.3112, 0.3074], ["S", "4a", 0, 0.3571, 0.6841], ["S", "4a", 0, 0.4961, 0.9084]], "relaxed_in": "r²SCAN+rVV10", "starting_structure": "a calculated one from the Alexandria database"}, "values": {"band_gap_eV": 2.58, "gap_type": "indirect, but nearly direct", "least_direct_gap_eV": 2.6, "band_gap_with_spin_orbit_eV": null}, "ground_state": {"method": "r²SCAN+rVV10", "program": "dft", "energy_above_hull_meV_per_atom": 18, "band_gap_eV": 1.38, "band_gap_with_spin_orbit_eV": 1.17, "magnetic_order": "antiferromagnetic"}, "notes_on_the_results": {"notes": ["HSE06 with spin–orbit coupling isn't set up here for magnets. The change that the coupling makes in r²SCAN+rVV10 would leave a gap of 2.37 eV, but what it does to this partly filled shell there needn't hold in HSE06.", "The remaining notes are on the crystal's structure and ground state.", "The ground state's band edges weren't searched for again with spin–orbit coupling, so its gap with that may be too wide."]}, "run_times": {"this_property": ["HSE06 single point with band energies, 2 runs (36 atoms, 6 k-points, bands at 7 k-points, spin-polarised): 22 to 24 min each on 32 vCPUs (Intel Xeon).", "PBEsol+U single point, 2 runs (36 atoms, 4 k-points, spin-polarised): 45 s to 12 min each on 4 vCPUs (Intel Xeon).", "PBEsol+U search for the lowest filling of the orbitals (36 atoms, 4 k-points, spin-polarised, light settings): 17 min on 4 vCPUs (Intel Xeon).", "Together these used 26 vCPU-hours."]}}